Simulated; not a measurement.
{"material": "amorphous SiO₂/largely crystalline HfO₂ with an oxide layer of 50% Lu and 50% Nb", "family": "dipole layers between amorphous silica and largely crystalline hafnia", "design": {"dopant": "Nb", "codopant": "Lu", "share": 50}, "added_cations_1e14_per_cm2": {"Lu": 3.63, "Nb": 3.63}, "method": "Learned potentials made this structure. NEP89 quenched the two films, and PET-MAD relaxed them, and then, with every mass set to 25 u, melted the middle of the stack at 5000 K, held it at 3200 K for 4.5 ps, cooled it to 1400 K in 9 ps and then to 100 K, and relaxed it. r²SCAN at 500 eV (PAW, Γ point, dipole correction) then relaxed it for up to 12 steps, towards 0.12 eV/Å. Atoms tagged 0 stayed where the potentials put them, and those tagged 2 moved as one body. The undoped stacks' and crystalline oxides' values were calculated beforehand in the DFT code, with the same PAW files. A threshold shift is the vacuum step of a blank, which is the same stack with a layer of HfO₂, less this stack's.", "check_against_measurements": "This method missed its check: for six elements, differences between mean shifts were 0.32 V off, where 0.25 was allowed and predicting no change gives 0.44. That supports a large change's direction, and not its size. The other quantities are unchecked. No measured shift was compared for Lu. No measured shift was compared for Nb.", "limits": "There is no silicon channel, gate metal or fixed charge, and the layer was put at the interface by hand. The potentials have no explicit long-range electrostatics. PET-MAD's energies favour large dipoles more than r²SCAN's do, so it probably exaggerates differences between layers. The slab's free faces can set its gap. The melt's height is fixed by an assumed volume for each oxide, which the added thickness mostly repeats.", "note": "This is one small glass. Its step scatters from glass to glass by 0.6 to 1.2 V, depending on the layer, so only the mean of many is a prediction. A state's shares are as the DFT code divides it among the atoms, and another division would give other shares.", "zero_of_the_shifts": "The blank only adds HfO₂ to HfO₂, which should shift nothing, yet its vacuum step lies 0.26 ± 0.05 V from that of the stack with no layer, for an unknown cause. So the zero of these shifts is unsure by about that much, and those from the blank were mostly more negative than the measured ones.", "threshold_shift_of_all_cells_V": {"mean": 0.104, "standard_error": 0.074, "cells": 128, "mean_from_the_stack_with_no_layer": 0.369}, "r2SCAN": {"vacuum_step_hafnia_less_silica_eV": -2.165, "slab_gap_eV": 3.442, "highest_filled_state_shares": {"O": 0.93, "Si": 0.02, "Hf": 0.0, "Nb": 0.02, "Lu": 0.03}, "lowest_empty_state_shares": {"O": 0.33, "Si": 0.01, "Hf": 0.09, "Nb": 0.58, "Lu": 0.0}, "threshold_shift_V": 0.269, "largest_force_left_eV_per_angstrom": 0.082, "dopants": {"Lu": {"effective_coordination_number": 5.22, "oxygen_bond_angstrom": 2.215, "share_of_its_oxygens_on_Si": 0.68, "share_of_its_oxygens_on_Hf": 0.26}, "Nb": {"effective_coordination_number": 5.13, "oxygen_bond_angstrom": 1.937, "share_of_its_oxygens_on_Si": 0.32, "share_of_its_oxygens_on_Hf": 0.55}}, "Si_O_Si_bridges": 38, "oxygens_on_one_Si": 20, "O_O_bonds": 0}, "structure_from_the_learned_potentials": {"cell_angstrom": [10.5, 10.5, 29.0], "elements": "O O O O Si Si O Si Si Si Si O O Si O O O O Si O O O Si O O O Si Si O Si Si Si Si O O O O Si O O O Si O Si O O O O Si O O O O O O Si Si O Si O O O O O Si O O O O Si O O Hf O O O O O O O O O O O O O O Hf O Hf O Hf O O Hf O O O O O Hf Hf O Hf O O O O O Hf O Hf Hf Hf O Hf O Hf O Hf O O O O O O Hf Hf Hf O Hf O O O Hf Hf Hf O O O O Hf Hf O Nb O O O Nb Lu O Nb O Lu O Lu O O O Lu O O Nb O O O O O", "tags": "111001101011111101001001001001000101011101111011100000110100111010100101112111121122211222112212121121212222222112221212121211122212112121121112111111111111111111111111", "positions_angstrom": [[1.397, 3.639, 10.999], [8.205, 7.559, 18.443], [10.195, 6.498, 15.809], [1.158, 9.436, 7.139], [10.282, 9.322, 7.946], [7.291, 4.411, 11.408], [9.823, 1.238, 15.539], [3.871, 9.848, 6.454], [0.72, 6.458, 12.102], [7.702, 5.45, 6.405], [3.924, 0.184, 9.313], [4.218, 6.708, 10.82], [0.902, 6.144, 10.534], [7.865, 3.742, 15.67], [3.945, 8.686, 12.746], [2.573, 0.45, 10.199], [6.388, 6.367, 6.206], [2.452, 8.486, 10.421], [8.786, 3.986, 8.798], [4.925, 8.612, 6.284], [10.318, 4.376, 8.999], [4.45, 1.598, 8.775], [5.206, 7.167, 6.967], [0.864, 9.896, 12.027], [5.641, 7.363, 8.532], [8.546, 9.056, 5.366], [3.277, 7.754, 11.594], [4.771, 2.083, 7.262], [7.656, 3.997, 5.671], [1.168, 4.727, 9.775], [1.164, 9.407, 5.528], [3.706, 4.853, 7.862], [9.131, 0.048, 5.769], [4.835, 4.908, 9.013], [3.899, 6.18, 6.926], [8.079, 3.626, 10.2], [9.299, 10.493, 7.398], [1.487, 3.743, 12.67], [5.236, 8.642, 15.057], [7.709, 7.974, 13.835], [9.624, 7.906, 7.485], [1.47, 9.779, 10.526], [9.981, 7.368, 12.525], [0.129, 2.583, 15.194], [7.994, 10.018, 10.861], [0.422, 7.996, 5.12], [5.241, 9.953, 9.894], [6.584, 5.702, 10.676], [5.379, 6.251, 9.759], [3.931, 3.467, 7.03], [6.352, 2.299, 7.13], [4.395, 0.877, 6.219], [0.125, 0.099, 5.062], [2.744, 9.601, 5.269], [3.291, 4.25, 18.117], [9.902, 10.157, 15.946], [9.46, 7.758, 5.849], [8.279, 0.804, 13.382], [7.792, 2.586, 6.476], [8.871, 6.288, 5.629], [0.571, 5.1, 12.994], [0.787, 2.647, 13.686], [6.249, 8.371, 11.61], [8.246, 1.367, 5.486], [6.42, 9.885, 11.0], [8.867, 2.793, 7.687], [5.87, 0.496, 12.093], [2.251, 5.004, 8.561], [7.91, 5.144, 8.011], [3.788, 4.665, 16.595], [3.472, 9.816, 8.041], [0.208, 9.556, 9.502], [4.167, 1.165, 16.085], [4.278, 3.343, 15.767], [1.515, 9.593, 23.935], [2.441, 5.241, 15.954], [2.723, 1.072, 18.275], [4.825, 5.958, 16.597], [5.786, 6.174, 19.682], [6.757, 6.095, 23.938], [5.647, 9.662, 19.623], [7.544, 5.322, 15.975], [1.829, 7.843, 22.118], [9.572, 9.598, 23.885], [9.569, 6.102, 23.893], [9.439, 3.752, 15.191], [8.526, 9.68, 16.68], [5.61, 0.845, 23.507], [4.359, 4.352, 21.925], [8.201, 6.098, 22.416], [5.68, 2.564, 20.119], [4.543, 7.812, 19.791], [4.359, 0.845, 21.92], [7.085, 4.347, 22.122], [6.755, 5.984, 17.82], [7.084, 0.846, 22.122], [3.33, 6.074, 20.352], [4.315, 6.105, 23.883], [5.755, 4.161, 18.155], [7.937, 0.865, 18.641], [5.613, 4.347, 23.51], [4.387, 0.892, 19.66], [7.083, 7.847, 22.125], [1.767, 2.88, 18.331], [1.832, 0.845, 22.118], [9.612, 0.847, 21.932], [9.571, 2.596, 23.887], [6.758, 9.597, 23.938], [1.83, 4.349, 22.112], [2.947, 9.594, 22.402], [4.316, 9.598, 23.875], [1.933, 9.458, 18.378], [7.285, 9.38, 18.276], [0.367, 0.845, 23.513], [9.611, 4.349, 21.933], [5.609, 7.846, 23.51], [3.891, 9.79, 17.084], [0.367, 4.346, 23.514], [9.074, 6.111, 20.382], [0.365, 7.844, 23.516], [8.395, 9.483, 20.207], [1.514, 6.092, 23.936], [5.857, 7.946, 17.711], [1.514, 2.599, 23.929], [3.151, 9.61, 20.174], [3.111, 2.732, 20.21], [4.488, 4.424, 19.839], [2.95, 6.097, 22.405], [8.199, 9.597, 22.414], [4.317, 2.598, 23.874], [9.645, 4.301, 19.767], [6.758, 2.596, 23.934], [5.418, 1.387, 17.92], [1.177, 2.77, 16.433], [8.202, 2.596, 22.413], [9.702, 7.913, 19.777], [2.948, 2.598, 22.4], [8.37, 2.646, 20.291], [0.398, 9.86, 19.713], [9.612, 7.844, 21.932], [0.243, 2.4, 19.504], [1.098, 6.301, 16.983], [9.534, 0.814, 19.877], [4.359, 7.845, 21.922], [6.975, 2.644, 18.641], [8.204, 4.955, 12.58], [5.4, 6.174, 13.555], [0.678, 10.008, 16.955], [5.889, 7.9, 13.395], [9.237, 9.437, 12.557], [3.032, 3.886, 13.003], [4.156, 8.024, 16.452], [2.83, 0.501, 14.882], [4.905, 4.177, 13.699], [6.203, 3.305, 12.076], [8.968, 6.155, 14.127], [7.597, 2.663, 16.815], [10.327, 9.418, 14.547], [0.708, 7.669, 18.493], [1.971, 9.336, 14.01], [5.644, 1.024, 14.775], [8.087, 4.466, 18.587], [6.711, 1.613, 13.348], [3.219, 7.7, 18.258], [0.587, 4.784, 18.415], [6.885, 3.331, 14.448], [2.426, 7.884, 15.729], [2.117, 7.138, 12.6]]}, "structure_after_r2SCAN": {"cell_angstrom": [10.5, 10.5, 29.0], "elements": "O O O O Si Si O Si Si Si Si O O Si O O O O Si O O O Si O O O Si Si O Si Si Si Si O O O O Si O O O Si O Si O O O O Si O O O O O O Si Si O Si O O O O O Si O O O O Si O O Hf O O O O O O O O O O O O O O Hf O Hf O Hf O O Hf O O O O O Hf Hf O Hf O O O O O Hf O Hf Hf Hf O Hf O Hf O Hf O O O O O O Hf Hf Hf O Hf O O O Hf Hf Hf O O O O Hf Hf O Nb O O O Nb Lu O Nb O Lu O Lu O O O Lu O O Nb O O O O O", "tags": "111001101011111101001001001001000101011101111011100000110100111010100101112111121122211222112212121121212222222112221212121211122212112121121112111111111111111111111111", "positions_angstrom": [[1.412, 3.731, 10.964], [8.34, 7.907, 18.322], [10.319, 6.795, 15.667], [1.158, 9.436, 7.139], [10.282, 9.322, 7.946], [7.345, 4.465, 11.367], [9.896, 1.536, 15.452], [3.871, 9.848, 6.454], [0.786, 6.609, 12.021], [7.702, 5.45, 6.405], [3.917, 0.2, 9.298], [4.238, 6.742, 10.81], [0.938, 6.242, 10.466], [7.962, 3.996, 15.525], [4.03, 8.819, 12.638], [2.557, 0.53, 10.142], [6.388, 6.367, 6.206], [2.501, 8.564, 10.361], [8.786, 3.986, 8.798], [4.925, 8.612, 6.284], [10.3, 4.433, 8.996], [4.45, 1.598, 8.775], [5.206, 7.167, 6.967], [0.934, 10.015, 11.973], [5.641, 7.363, 8.532], [8.546, 9.056, 5.366], [3.336, 7.85, 11.536], [4.771, 2.083, 7.262], [7.656, 3.997, 5.671], [1.157, 4.799, 9.742], [1.164, 9.407, 5.528], [3.706, 4.853, 7.862], [9.131, 0.048, 5.769], [4.826, 4.912, 9.022], [3.899, 6.18, 6.926], [8.11, 3.617, 10.204], [9.299, 10.493, 7.398], [1.561, 3.912, 12.6], [5.351, 8.922, 14.921], [7.808, 8.182, 13.718], [9.624, 7.906, 7.485], [1.493, 9.84, 10.466], [10.045, 7.527, 12.413], [0.217, 2.859, 15.094], [8.027, 10.141, 10.781], [0.422, 7.996, 5.12], [5.23, 10.005, 9.918], [6.599, 5.721, 10.641], [5.383, 6.26, 9.742], [3.931, 3.467, 7.03], [6.352, 2.299, 7.13], [4.395, 0.877, 6.219], [0.125, 0.099, 5.062], [2.744, 9.601, 5.269], [3.441, 4.624, 17.983], [10.03, 10.462, 15.833], [9.46, 7.758, 5.849], [8.388, 1.001, 13.298], [7.792, 2.586, 6.476], [8.871, 6.288, 5.629], [0.638, 5.264, 12.932], [0.877, 2.815, 13.601], [6.34, 8.382, 11.471], [8.246, 1.367, 5.486], [6.464, 9.942, 10.952], [8.867, 2.793, 7.687], [5.951, 0.44, 12.173], [2.251, 5.004, 8.561], [7.91, 5.144, 8.011], [3.927, 5.007, 16.456], [3.472, 9.816, 8.041], [0.207, 9.566, 9.501], [4.231, 1.462, 16.02], [4.401, 3.656, 15.67], [1.72, 9.967, 23.779], [2.59, 5.567, 15.788], [2.921, 1.459, 18.057], [4.96, 6.301, 16.497], [5.95, 6.515, 19.528], [6.963, 6.468, 23.782], [5.82, 10.021, 19.518], [7.641, 5.58, 15.829], [2.035, 8.216, 21.962], [9.778, 9.972, 23.729], [9.774, 6.476, 23.737], [9.54, 4.04, 15.044], [8.663, 9.981, 16.569], [5.815, 1.219, 23.35], [4.565, 4.726, 21.769], [8.407, 6.472, 22.26], [5.855, 2.934, 20.005], [4.724, 8.172, 19.634], [4.565, 1.219, 21.764], [7.291, 4.721, 21.966], [6.921, 6.319, 17.675], [7.29, 1.22, 21.966], [3.506, 6.434, 20.204], [4.521, 6.479, 23.727], [5.917, 4.498, 18.011], [8.105, 1.209, 18.528], [5.819, 4.72, 23.354], [4.557, 1.257, 19.515], [7.289, 8.221, 21.968], [1.921, 3.248, 18.183], [2.038, 1.219, 21.962], [9.817, 1.22, 21.776], [9.777, 2.97, 23.731], [6.964, 9.971, 23.782], [2.036, 4.723, 21.956], [3.153, 9.968, 22.246], [4.522, 9.971, 23.719], [2.095, 9.793, 18.218], [7.428, 9.741, 18.157], [0.572, 1.218, 23.357], [9.816, 4.723, 21.777], [5.815, 8.22, 23.354], [4.07, 10.104, 16.994], [0.573, 4.719, 23.358], [9.273, 6.477, 20.23], [0.57, 8.217, 23.36], [8.582, 9.843, 20.063], [1.719, 6.465, 23.78], [5.99, 8.292, 17.599], [1.72, 2.972, 23.773], [3.318, 9.989, 20.013], [3.281, 3.084, 20.055], [4.659, 4.787, 19.684], [3.156, 6.47, 22.249], [8.405, 9.97, 22.258], [4.522, 2.971, 23.718], [9.822, 4.671, 19.607], [6.964, 2.97, 23.778], [5.603, 1.721, 17.818], [1.277, 3.089, 16.311], [8.407, 2.97, 22.256], [9.869, 8.274, 19.61], [3.154, 2.972, 22.244], [8.556, 3.012, 20.138], [0.574, 10.22, 19.551], [9.818, 8.217, 21.776], [0.42, 2.762, 19.366], [1.249, 6.653, 16.809], [9.723, 1.172, 19.724], [4.564, 8.219, 21.766], [7.15, 2.995, 18.532], [8.256, 5.069, 12.509], [5.498, 6.363, 13.536], [0.821, 10.36, 16.823], [5.981, 8.081, 13.288], [9.303, 9.606, 12.48], [3.106, 4.089, 12.907], [4.313, 8.33, 16.337], [2.96, 0.756, 14.771], [4.997, 4.356, 13.588], [6.255, 3.355, 12.02], [9.07, 6.329, 14.01], [7.798, 2.98, 16.734], [10.437, 9.694, 14.452], [0.857, 8.024, 18.314], [2.075, 9.592, 13.906], [5.764, 1.243, 14.789], [8.244, 4.837, 18.462], [6.783, 1.73, 13.294], [3.372, 8.033, 18.144], [0.762, 5.138, 18.265], [6.969, 3.506, 14.364], [2.537, 8.221, 15.668], [2.171, 7.28, 12.549]]}, "run_times": ["melt and quench of 2 cells with the learned potential PET-MAD, 64 runs (168 atoms): 2,389 to 7,216 s each on 4 vCPUs (AMD EPYC, Intel Xeon).", "r²SCAN relaxation, 128 runs (168 atoms): 129 to 948 s each on 16 vCPUs (AMD EPYC, Intel Xeon).", "HSE06 single point, 4 runs (168 atoms): 418 to 875 s each on 16 vCPUs (AMD EPYC, Intel Xeon)."]}